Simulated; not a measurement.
{"title": "Selective deposition: the packing of a layer of Et₂S₂ [diethyl disulfide] on bare Mo(110)", "series": [{"series": "Selective deposition: a layer of Et₂S₂ [diethyl disulfide] on each surface", "what_changes": "the surface"}, {"series": "Selective deposition: a layer of each inhibitor on bare Mo(110)", "what_changes": "the inhibitor"}], "layer": "a layer of C₂H₅S from Et₂S₂, held by S–Mo bonds", "equation": "Et₂S₂ → 2 C₂H₅S*", "notation": "A star marks what is bound to the surface. Each molecule leaves two like fragments, and the spacings and charges are those of one.", "method": {"slab": "The slab was cut from the bulk crystal, with 4 atomic layers. The lowest 2 are held at the bulk's places. Its pattern was then repeated in a wider cell. For this record DFT relaxed all but the 44 held atoms of the slab's 88 (Mo₈₈), in a periodic cell of 12.96 by 13.34 Å at 117° (1.54 nm²) that is 25 Å high.", "dft": "Plane-wave PAW DFT, with a cutoff of 510 eV (around which the plane waves fade out), a 2×2 mesh of k-points shifted from Γ by 0.5 and 0.5 of a step, Gaussian smearing of 0.2 eV and a dipole correction. Each gas is one molecule in a box, at the same cutoff. Structures were converged on r²SCAN+rVV10's own forces, nearly always to 0.04 eV/Å, and to 0.1 unless a doubt says otherwise, by our optimiser, in which a learned potential only chooses the next point. Each energy is then a single point with a search for lower electronic states, magnetic ones included. The values in optB88-vdW, rev-vdW-DF2 and RPBE are such single points on r²SCAN+rVV10's structures, and not those methods' own minima or saddles. RPBE has no dispersion term, so can put a state that dispersion binds, as it does a large adsorbed molecule, far too high.", "form": "Its form is the product of a first reaction on the clean face: scission of its S–S bond. Our rule on r²SCAN+rVV10's rates picked it as the likeliest to last, of the forms that were calculated.", "search": "Molecules were added one at a time, from 501 starts in all, which the potential PET-MAD (PET-MAD-S 1.6, learned from r²SCAN without spin), with D3(BJ) added, relaxed and ranked. The molecules could change their sites, and evenly spaced starts were tried too. The best were also annealed from 450 K with a second learned potential. At each listed coverage DFT took a few steps from the best few of each search, and relaxed the lowest. A lower packing may exist.", "lower_forms": "In r²SCAN+rVV10, the search for another inhibitor's layer, of the same fragments, found the cell with 4 molecules 0.17 eV lower. DFT relaxed each such form, in which molecules or protons have moved. The energies below are the lowest forms', but the structures, their other properties and the run times are the first search's."}, "known_errors": ["This method's transition states missed our check against measurements: r²SCAN+rVV10 put 18 of 19, mostly of small molecules on silicon and metals, lower against the gas than experiments do, and was off by 0.38 eV on average (76% of their mean size, or 3.7 decades in a rate at 250 °C), and rev-vdW-DF2 by 0.30 eV (59%). A second check judged r²SCAN+rVV10's mean errors by pass marks that we fixed beforehand. Its measurements are mostly of small molecules, and its desorptions mostly of weakly bound ones, near 200 K. The 55 free-energy barriers to desorption from metals were 22% off, mostly too high, which passes, but is no better than guessing one value for all (rev-vdW-DF2 was 30% off, mostly too low, and misses). Without Au and Ag r²SCAN+rVV10's error is 32%, which would miss. The 31 on bare oxides and graphite were 18% off, which passes (rev-vdW-DF2 was 29% off, and misses). The 20 prefactors of desorption were 1.5 decades off, mostly too high, which only just passes, but is no better than guessing one value for all. The 16 free-energy barriers to a first reaction on metals were 26% off, mostly too low, which misses (rev-vdW-DF2 was 26% off, mostly too low, and misses). The 14 free-energy barriers to a layer's decomposition on metals were 51% off, mostly too high, which misses, and is no better than guessing one value for all (rev-vdW-DF2 was 50% off, and misses). The worst was four times too high, in a perfect layer that left its fragments no free site, and 3 more layers gave no value. The 10 chances that a precursor reacts at a collision were 4.2 decades off, too high in 8, which misses, and is no better than guessing one value for all (rev-vdW-DF2 was 4.0 decades off, too high in 8, and misses). About half of those references are our estimates from the dose that saturates a face, whereas the calculation is for its best site. The 12 chances that H₂ or CH₄ reacts at a collision with a metal were 1.6 decades off, too high in 12, which passes (rev-vdW-DF2 was 1.0 decades off, too high in 10, and passes). The 43 full layers' densities were 27% off, which misses. On metals the outcome was right for 42 of 43 molecules that react on heating, and 18 of 27 that leave whole, which misses. Another 5 of its slowest cases hadn't ended. No rate was checked for a precursor of Mo, Ru or Hf, on a native oxide, or for any precursor on a layer.", "Of 30 random early layers that were searched again, twice as hard and from another seed, 28 (nine on conductors) were compared in r²SCAN+rVV10, as the other two had since been given another form. The full layer's count changed in 10 (36%), by one molecule in seven and by two in three, so its density is rough. At the same coverage the mean energy of adding moved by 0.05 eV on average (4% of its mean size), either way. The first molecule's moved by over 0.1 eV in five, and by 0.69 eV (32%) at most.", "Every molecule takes one form, that of the first on the clean face, and counts only if it lies about as close to the face as that. Later reactions, such as further bonds to the face or cross-links, are left out, as are the barriers to adding each molecule. The cell holds a whole number of molecules, so the density comes in steps of 0.65 per nm². A real layer has disorder and gaps that so small a cell can't show.", "Energies are electronic ones, extrapolated to no smearing, with no zero-point, thermal or entropy terms and no spin–orbit coupling. They hold for this slab and coverage, and the slab's size wasn't varied for this case.", "These are calculated steps on ideal slabs, and no forecast of whether or where a film grows, even where the methods agree. A rule that we built on such steps called 22 of 50 published cases of selective deposition rightly (44%), where always saying “no selectivity” gets 25."], "coverages": {"about": "An energy of adding is the equation's, for each molecule that was added since the row before, and is negative where that is favourable. Heights are those of each molecule's top atom above the clean face's four highest heavy atoms. The hidden share and the widest opening (a circle's diameter) are of the molecules' van der Waals spheres, seen from straight above. The spacing is the mean distance to the nearest molecule's foot. Charges are Bader's, for each molecule's largest fragment. All but the energies are r²SCAN+rVV10's.", "in_order": [{"molecules": 0, "per_nm2": 0.0, "dipole_e_Å": 0.1, "work_function_eV": 4.76}, {"molecules": 1, "per_nm2": 0.7, "energy_of_adding_eV": {"r²SCAN+rVV10": -5.86, "rev-vdW-DF2": -5.36, "optB88-vdW": -5.26, "RPBE": -3.93}, "bonds_to_the_face": {"S–Mo": {"for_each_molecule": 8.0, "mean_Å": 2.57}}, "heights_Å": [5.1], "spacing_Å": 4.0, "hidden_share": 0.24, "widest_opening_Å": 8.9, "charge_e": -0.61, "dipole_e_Å": 0.99, "work_function_eV": 3.71}, {"molecules": 2, "per_nm2": 1.3, "bonds_to_the_face": {"S–Mo": {"for_each_molecule": 6.0, "mean_Å": 2.43}}, "heights_Å": [4.9, 5.2], "spacing_Å": 5.5, "hidden_share": 0.5, "widest_opening_Å": 5.0, "charge_e": -0.64, "dipole_e_Å": 1.49, "work_function_eV": 3.1}, {"molecules": 3, "per_nm2": 2.0, "bonds_to_the_face": {"S–Mo": {"for_each_molecule": 6.0, "mean_Å": 2.45}}, "heights_Å": [4.8, 4.8, 5.1], "spacing_Å": 4.1, "hidden_share": 0.77, "widest_opening_Å": 3.9, "charge_e": -0.65, "dipole_e_Å": 1.7, "work_function_eV": 2.84}, {"molecules": 4, "per_nm2": 2.6, "is": "the full layer", "bonds_to_the_face": {"S–Mo": {"for_each_molecule": 6.0, "mean_Å": 2.46}}, "heights_Å": [4.9, 4.9, 5.0, 5.5], "spacing_Å": 3.7, "hidden_share": 0.94, "widest_opening_Å": 0.7, "charge_e": -0.64, "dipole_e_Å": 1.85, "work_function_eV": 2.66}, {"molecules": 5, "per_nm2": 3.3, "is": "one more than the full layer", "bonds_to_the_face": {"S–Mo": {"for_each_molecule": 5.8, "mean_Å": 2.49}}, "heights_Å": [5.3, 5.4, 5.5, 5.6, 5.6], "spacing_Å": 3.4, "hidden_share": 0.99, "widest_opening_Å": 0.2, "charge_e": -0.6, "dipole_e_Å": 1.93, "work_function_eV": 2.56}]}, "full_layer": {"criterion": "By our own criterion the layer is full once further molecules would each gain over 2.1 eV less than the first, on average. That includes 0.1 eV, as its first molecule lies deeper than in the separate calculation on the clean face. The rest is, roughly and within bounds of our own, how much more weakly a molecule could bind and still be taken up and stay at 200 °C.", "molecules": 4, "per_nm2": 2.6, "count_by_each_method_among_the_listed_coverages": {"r²SCAN+rVV10": 4, "rev-vdW-DF2": 4, "optB88-vdW": 4, "RPBE": 4}}, "values": [{"quantity": "the energy of adding the first molecule", "eV": {"r²SCAN+rVV10": -5.86, "rev-vdW-DF2": -5.36, "optB88-vdW": -5.26, "RPBE": -3.93}, "agreement": "The slab's 3 methods with dispersion agree on the sign, and span 0.60 eV, or 10% of r²SCAN+rVV10's value. RPBE, without dispersion, has the same sign as r²SCAN+rVV10."}, {"quantity": "the mean energy of adding a molecule, up to the full layer", "eV": {"r²SCAN+rVV10": -5.43, "rev-vdW-DF2": -4.99, "optB88-vdW": -4.98, "RPBE": -3.26}, "agreement": "The slab's 3 methods with dispersion agree on the sign, and span 0.45 eV, or 8% of r²SCAN+rVV10's value. RPBE, without dispersion, has the same sign as r²SCAN+rVV10."}], "notes": ["On a 3×3 mesh of k-points, r²SCAN+rVV10 moves the first molecule's energy by +0.02 eV (0%).", "On a 3×3 mesh of k-points, r²SCAN+rVV10 moves the full layer's mean energy by +0.01 eV (0%)."], "structure": {"about": "The full layer as r²SCAN+rVV10 relaxed it, in Å, without the hydrogens on carbon. The vacuum lies along +z.", "cell_in_the_plane": [[12.96, 0.0], [-6.1, 11.86]], "molecules": ["C 2.45 9.18 16.45; C 2.91 7.78 16.18; S 2.61 7.35 14.39; S -2.60 6.33 14.41; C -2.17 6.56 16.21; C -0.69 6.77 16.40", "C 4.97 4.73 16.46; C 6.45 4.93 16.24; S 6.84 4.99 14.42; S 1.91 2.07 14.39; C 1.98 2.39 16.22; C 1.43 3.76 16.54", "C -6.03 8.47 16.44; C -6.19 9.94 16.15; S -5.64 10.36 14.43; S 3.71 12.85 14.47; C 4.52 13.27 16.10; C 4.34 14.73 16.45", "C -2.57 10.61 17.43; C -2.67 11.08 15.99; S -2.35 9.67 14.84; S 0.42 11.85 14.31; C 0.67 11.97 16.15; C 0.34 13.36 16.62"], "atoms_of_the_face_that_they_are_bonded_to": "Mo 6.16 6.47 12.63; Mo 4.14 11.29 12.63; Mo 3.84 8.65 12.64; Mo 3.42 5.92 12.60; Mo 8.02 1.58 12.74; Mo 1.52 10.71 12.53; Mo 1.14 8.08 12.61; Mo 5.67 3.75 12.66; Mo 5.33 1.12 12.57; Mo -1.13 10.29 12.80; Mo -1.45 7.58 12.63; Mo -1.94 4.84 12.64; Mo 3.09 3.30 12.65; Mo 2.67 0.60 12.58; Mo -3.80 9.71 12.83; Mo 8.80 7.03 12.64; Mo 8.35 4.26 12.63; Mo 0.37 2.68 12.64; Mo -0.01 -0.01 12.59; Mo 6.42 9.10 12.62; Mo 10.74 2.21 12.61"}, "run_times": ["search for a layer's packing with the learned potential PET-MAD and D3(BJ), 6 runs (104 to 184 atoms): 304 to 667 s each on 32 vCPUs (AMD EPYC, Intel Xeon).", "r²SCAN+rVV10 relaxation, with the learned potential PET-MAD choosing the steps, 3 runs (88 to 136 atoms): 90 to 364 s each on 16 vCPUs (AMD EPYC, Intel Xeon).", "r²SCAN+rVV10 single point, with a search for lower electronic states, 9 runs (88 to 168 atoms): 691 to 2,317 s each on 16 vCPUs (AMD EPYC, Intel Xeon).", "anneals by molecular dynamics, and relaxations with a learned potential, and not DFT, 5 runs (104 to 168 atoms): 68 to 182 s each on one shared H100.", "r²SCAN+rVV10 start of a relaxation, with the learned potential PET-MAD choosing the steps, 25 runs (104 to 168 atoms): 188 to 997 s each on 16 vCPUs (AMD EPYC, Intel Xeon).", "r²SCAN+rVV10 relaxation of a molecule in the DFT code, with the learned potential PET-MAD choosing the steps (16 atoms): 74 s on 8 vCPUs (Intel Xeon).", "r²SCAN+rVV10 single point of a molecule in the DFT code, with a search for lower electronic states (16 atoms): 91 s on 8 vCPUs (Intel Xeon).", "search for a layer's weakest molecule with the learned potential PET-MAD and D3(BJ) (152 atoms): 83 s on 16 vCPUs (AMD EPYC).", "rev-vdW-DF2 single point, with a search for lower electronic states, 6 runs (88 to 168 atoms): 484 to 808 s each on 16 vCPUs (AMD EPYC, Intel Xeon).", "optB88-vdW single point, with a search for lower electronic states, 6 runs (88 to 168 atoms): 452 to 1,902 s each on 16 vCPUs (AMD EPYC, Intel Xeon).", "RPBE single point, with a search for lower electronic states, 6 runs (88 to 168 atoms): 559 to 2,038 s each on 16 vCPUs (AMD EPYC, Intel Xeon).", "rev-vdW-DF2 single point of a molecule in the DFT code, with a search for lower electronic states (16 atoms): 29 s on 8 vCPUs (AMD EPYC).", "optB88-vdW single point of a molecule in the DFT code, with a search for lower electronic states (16 atoms): 31 s on 8 vCPUs (AMD EPYC).", "RPBE single point of a molecule in the DFT code, with a search for lower electronic states (16 atoms): 14 s on 8 vCPUs (AMD EPYC).", "r²SCAN+rVV10 single point, with a search for lower electronic states, 2 runs (104 to 152 atoms): 515 to 1,820 s each on 32 vCPUs (AMD EPYC, Intel Xeon)."]}